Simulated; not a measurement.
{"formula": "Mg2AgAu4Al", "space_group": "R-3m", "property": "optical response and colour of a metal", "method": {"name": "r²SCAN", "program": "dft", "known_error": "In our tests on 21 metals, its reflectance near 633 nm missed the measured one by 4 percentage points in the median, but by 19 to 28 in copper, TiN and AuAl₂, and in an earlier test by 38 in VN."}, "notes": ["The spectrum is that of independent particles, without local fields or spin–orbit coupling. The free electrons' damping isn't calculated, but taken as 0.1 eV. The transitions between bands are smeared by 0.1 eV, and their lifetimes, which would smooth peaks and dips, are left out.", "A reflectance is a flat surface's at normal incidence, and the colour is that of its mirror reflection in daylight. They and ε are means over polarisations. The film is free-standing and has that mean ε, and the sunlight is AM1.5G. The sphere is far smaller than the wavelength, and a value for a range is a mean over photon energy. The dip is the lowest clear local minimum from 390 to 750 nm, and its place is only rough.", "r²SCAN puts the filled d bands of Au too high, so any transitions from them begin too low, in a true metal by some tenths of an eV.", "The lowest plasmon is taken as the first energy at which ε₁ rises through zero with an ε₂ under 2, or under 5 if that zero is sharp."], "values": {"unscreened_plasma_energy_of_free_electrons_eV": 7.58, "least_unscreened_plasma_energy_over_polarisations_eV": 7.04, "polarisation_of_plasmon_and_onset": "across c", "lowest_plasmon_eV": null, "interband_onset_eV": null, "reflectance_percent": {"450 nm": 82, "550 nm": 82, "633 nm": 76, "650 nm": 76}, "permittivity_at_633_nm": {"ε1": -23, "ε2": 24}, "dip_in_reflectance": {"wavelength_nm": 700, "reflectance_percent": 74}, "interband_ε2": {"0.5 eV": 95, "0.75 eV": 42, "1 eV": 33, "1.25 eV": 25, "1.5 eV": 23, "2 eV": 22, "3 eV": 4.0, "5 eV": 3.4}, "plasmonic_quality_−ε1/ε2_at_633_nm": 0.95, "colour_CIELAB": {"L*": 92, "a*": -3, "b*": -1, "C*": 3}, "sunlight_absorbed_by_an_opaque_piece_percent": 19, "daylight_through_a_10_nm_film_percent": 19, "width_of_hyperbolic_range_eV": 0.0, "absorption_of_a_small_sphere_in_water_um2_per_um3": {"400 to 700 nm": 10, "700 to 1350 nm": 2.8}, "mean_interband_ε2_from_800_to_2500_nm": 39}, "structure": {"cell": {"a": 4.576, "c": 22.545}, "sites": [["Mg", "6c", 0, 0, 0.2555], ["Ag", "3a", 0, 0, 0], ["Au", "6c", 0, 0, 0.1314], ["Au", "6c", 0, 0, 0.3834], ["Al", "3b", 0, 0, 0.5]], "relaxed_in": "r²SCAN", "starting_structure": "a calculated one from the Alexandria database"}, "ground_state": {"method": "r²SCAN", "program": "dft", "energy_above_hull_meV_per_atom": 1, "magnetic_order": "none"}, "notes_on_the_results": {"notes": ["The free electrons' plasma energy is 7.58 eV (7.8 across c and 7.0 along c). The plasmon is given for light polarised across c, where the crystal conducts best. That polarisation's ε₁ first rises through zero at 7.08 eV, but with an ε₂ of 2.7 that is too damped to count as a plasmon. With such a loss a zero counts only if its width is under a fifth of its energy, and this one's width is more than that energy. That polarisation has no plasmon up to 20 eV.", "Up to 8 eV, the mean ε₂ of the transitions between bands has a local peak of 3.5 at 5.2 eV. For light polarised across c, the ε₂ of the transitions between bands is already over 1 at 0.3 eV, the lowest energy that is looked at, so no onset is given.", "Between 0.5 and 5 eV, a small sphere of it in water absorbs with its most prominent peak at 3.87 eV, where its cross-section for each volume is 140 μm² per μm³ and ε is −3.6 + 2.8i. The sphere's plasmon needs ε₁ near −3.5 and a small ε₂.", "From 7.08 eV to 7.34 eV, ε₁ is negative for one polarisation and positive for another. But to count as hyperbolic it has to be larger in size than ε₂ in both, and no such range is 0.05 eV wide. Within that stretch it comes nearest at 7.19 eV, where ε is 0.07 + 2.7i across c and −0.07 + 2.8i along c."]}, "run_times": {"this_property": ["r²SCAN single point with independent-particle optics (8 atoms, 500 k-points, 41 empty bands): 22 min on 4 vCPUs (AMD EPYC)."]}}